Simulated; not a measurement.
{"formula": "C6H7ClINO4", "space_group": "P-1", "property": "band gap", "method": {"name": "HSE06, without phonons or spin–orbit coupling, but for the values that name the coupling", "program": "dft", "known_error": "In our tests on crystals of molecules or rare-gas atoms, HSE06's gap was 2 to 4.6 eV narrower than our G₀W₀'s and 3.8 narrower than one measured band gap, though 0.3 above one edge of absorption."}, "notes": ["HSE06's band edges were sought on its k-mesh, at points where the ground state's bands lie at or near their edges, and where its own levels pointed to a narrower gap. So a place that symmetry doesn't fix is usually taken from those bands, and is only rough.", "The change that spin–orbit coupling makes to the gap is from HSE06 made self-consistent with it.", "Coordinates of k are in the reciprocal axes of the conventional cell."], "values": {"band_gap_eV": 4.59, "gap_type": "indirect", "valence_top_at": "zone-boundary point k = (0.5, 0, 0)", "conduction_bottom_at": "zone-boundary point k = (0, 0.5, 0)", "least_direct_gap_eV": 4.7, "least_direct_gap_at": "near k = (0.12, 0.08, 0.24)", "band_gap_with_spin_orbit_eV": 4.47, "least_direct_gap_with_spin_orbit_eV": 4.56}, "structure": {"cell": {"a": 4.871, "b": 7.182, "c": 13.377, "alpha": 87.95, "beta": 87.64, "gamma": 74.18}, "sites": [["C", "2i", 0.0201, 0.2565, 0.2025], ["C", "2i", 0.0385, 0.873, 0.7265], ["C", "2i", 0.0563, 0.1295, 0.3698], ["C", "2i", 0.1701, 0.3877, 0.2241], ["C", "2i", 0.206, 0.2606, 0.3927], ["C", "2i", 0.2651, 0.3896, 0.3205], ["H", "2i", 0.0107, 0.0283, 0.4254], ["H", "2i", 0.0893, 0.2401, 0.0486], ["H", "2i", 0.1553, 0.9751, 0.745], ["H", "2i", 0.1666, 0.8577, 0.9079], ["H", "2i", 0.223, 0.6168, 0.9184], ["H", "2i", 0.2073, 0.4908, 0.1676], ["H", "2i", 0.3805, 0.4924, 0.3384], ["O", "2i", 0.2016, 0.8259, 0.0951], ["O", "2i", 0.3289, 0.3381, 0.9585], ["O", "2i", 0.4294, 0.0214, 0.8937], ["O", "2i", 0.4395, 0.289, 0.7859], ["N", "2i", 0.0774, 0.7456, 0.8994], ["I", "2i", 0.3306, 0.2677, 0.5403], ["Cl", "2i", 0.5002, 0.204, 0.884]], "relaxed_in": "r²SCAN+rVV10", "starting_structure": "a measured one from the Crystallography Open Database"}, "ground_state": {"method": "r²SCAN+rVV10", "program": "dft", "energy_above_hull_meV_per_atom": 599, "band_gap_eV": 3.83, "band_gap_with_spin_orbit_eV": 3.7, "magnetic_order": "none"}, "notes_on_the_results": {"notes": ["The remaining notes are on the crystal's structure and ground state.", "Its volume ends 6% smaller than in the measured structure from which it began. The calculation leaves out thermal and zero-point expansion."]}, "run_times": {"this_property": ["HSE06 single point with band energies, 2 runs (40 atoms): 46 s (16 k-points, bands at 7 k-points) and 55 s (12 k-points, bands at 3 k-points) on 16 vCPUs (Intel Xeon).", "HSE06+SOC single point with band energies (40 atoms, 12 k-points, bands at 3 k-points): 2.7 min on 32 vCPUs (Intel Xeon).", "Together these used 1.9 vCPU-hours."]}}